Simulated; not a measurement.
{"formula": "Ca3Au2Sb", "space_group": "P-3m1", "property": "optical response and colour of a metal", "method": {"name": "r²SCAN", "program": "dft", "known_error": "In our tests on 21 metals, its reflectance near 633 nm missed the measured one by 4 percentage points in the median, but by 19 to 28 in copper, TiN and AuAl₂, and in an earlier test by 38 in VN."}, "notes": ["The spectrum is that of independent particles, without local fields or spin–orbit coupling. The free electrons' damping isn't calculated, but taken as 0.1 eV. The transitions between bands are smeared by 0.1 eV, and their lifetimes, which would smooth peaks and dips, are left out.", "A reflectance is a flat surface's at normal incidence, and the colour is that of its mirror reflection in daylight. They and ε are means over polarisations. The film is free-standing and has that mean ε, and the sunlight is AM1.5G. The sphere is far smaller than the wavelength, and a value for a range is a mean over photon energy.", "r²SCAN puts the filled d bands of Au too high, so any transitions from them begin too low, in a true metal by some tenths of an eV.", "The lowest plasmon is taken as the first energy at which ε₁ rises through zero with an ε₂ under 2, or under 5 if that zero is sharp. The strongest peak of energy loss can lie far higher. Over 8 eV ε₁ often grazes zero, so the plasmon can be many eV wide, and another zero could have counted. Its energy hasn't been tested against measurement."], "structure": {"cell": {"a": 5.145, "c": 13.41}, "sites": [["Ca", "2c", 0, 0, 0.2432], ["Ca", "2d", "1/3", "2/3", 0.082], ["Ca", "2d", "1/3", "2/3", 0.5798], ["Au", "1a", 0, 0, 0], ["Au", "1b", 0, 0, 0.5], ["Au", "2d", "1/3", "2/3", 0.8612], ["Sb", "2d", "1/3", "2/3", 0.3321]], "relaxed_in": "r²SCAN", "starting_structure": "a calculated one from the Alexandria database"}, "values": {"unscreened_plasma_energy_of_free_electrons_eV": 2.63, "least_unscreened_plasma_energy_over_polarisations_eV": 1.97, "polarisation_of_plasmon_and_onset": "across c", "lowest_plasmon_eV": 11.83, "interband_onset_eV": null, "reflectance_percent": {"450 nm": 46, "550 nm": 51, "633 nm": 54, "650 nm": 55}, "permittivity_at_633_nm": {"ε1": -2.6, "ε2": 17}, "interband_ε2": {"0.5 eV": 35, "0.75 eV": 21, "1 eV": 28, "1.25 eV": 23, "1.5 eV": 23, "2 eV": 17, "3 eV": 9.2, "5 eV": 4.3}, "plasmonic_quality_−ε1/ε2_at_633_nm": 0.15, "colour_CIELAB": {"L*": 77, "a*": 5, "b*": 5, "C*": 7}, "sunlight_absorbed_by_an_opaque_piece_percent": 47, "daylight_through_a_10_nm_film_percent": 34, "width_of_hyperbolic_range_eV": 0.0, "absorption_of_a_small_sphere_in_water_um2_per_um3": {"400 to 700 nm": 22, "700 to 1350 nm": 5.2}, "mean_interband_ε2_from_800_to_2500_nm": 25}, "ground_state": {"method": "r²SCAN", "program": "dft", "energy_above_hull_meV_per_atom": 57, "magnetic_order": "none"}, "notes_on_the_results": {"notes": ["The free electrons' plasma energy is 2.63 eV (2.9 across c and 2.0 along c). The plasmon is given for light polarised across c, where the crystal conducts best. That polarisation's ε₁ first rises through zero at 0.79 eV, but with an ε₂ of 22 that is too damped to count as a plasmon. The lowest zero that is sharp, or has little loss, is the plasmon at 11.83 eV.", "Up to 8 eV, the mean ε₂ of the transitions between bands has local peaks of 38 at 0.4 eV, 30 at 1.1 eV and 5.4 at 5.9 eV. For light polarised across c, the ε₂ of the transitions between bands is already over 1 at 0.3 eV, the lowest energy that is looked at, so no onset is given. A clear window, in which it stays under 1 just above the plasmon, is looked for only where the plasmon lies under 5 eV.", "Between 0.5 and 5 eV, a small sphere of it in water absorbs with its most prominent peak at 4.56 eV, where its cross-section for each volume is 82 μm² per μm³ and ε is −1.6 + 4.6i for the polarisation that absorbs most. The sphere's plasmon needs ε₁ near −3.5 and a small ε₂.", "From 4.76 eV to 5.27 eV, ε₁ is negative for one polarisation and positive for another, and that is the widest of several such stretches. But to count as hyperbolic it has to be larger in size than ε₂ in both, and no such range is 0.05 eV wide. Within that stretch it comes nearest at 5.12 eV, where ε is 0.34 + 4.0i across c and −0.31 + 4.1i along c."]}, "run_times": {"this_property": ["r²SCAN single point with independent-particle optics (12 atoms, 243 k-points, 200 bands, k·p interpolation between the k-points): 2.7 min on 4 vCPUs (AMD EPYC)."]}}